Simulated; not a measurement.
{"series": "Exchange of hydroxide, oxide or water for C₂H₂O₄, to give Ti(IV) with n × oxalate, at a net charge of −2", "what_changes": "the number of ligands, n", "about": "These values are gathered from the members' own records, and the series may have further members that aren't given here. A pair of members is compared in the methods that have both. The methods disagree on it if two put it in opposite orders, each by more than any stated margin, and it's otherwise too close to tell if one is within that margin. Signs are counted likewise. A percentage is null where the mean size is within the margin. Agreement between methods doesn't show that they're right.", "quantities": [{"quantity": "log₁₀ K of exchange, with 12 outer waters", "methods_and_checks": ["Single points in def2-TZVPD and SMD water, with any CCSD(T) in a local approximation (DLPNO) and near its basis limit, on B3LYP-D4's structures and vibrations of the lowest forms that a learned potential proposed, at 25 °C. Any CCSD(T) has ωB97M-V's outer waters. All methods share their arrangements, which scatter by about 6 kJ/mol a solute, so small differences between members may be chance. We found too few measured constants of this sort to check it. As a rough guide, this is the check of our binding constants. Against 553 binding constants that were measured, or follow from measured constants, ωB97M-V's values with 12 outer waters were 2.5 powers of ten off on average (50% of their mean size), with a mean error of +1.8.", {"for": ["n = 1", "n = 2"], "about": "The local approximation can err more for a metal's oxo ions than for other species. On seven such reactions it was within 0.04 eV of canonical CCSD(T) for four, and off by 1.0, 2.2 and 2.3 powers of ten for the rest, the last being for HMnO₄'s pKa with no outer waters, which it puts at −2.0 against the canonical −4.3 (about 50% off)."}], "members": [{"member": "n = 1", "note": "[TiO(OH)₄]²⁻ + C₂H₂O₄ ⇌ [TiO(C₂O₄)(OH)₂]²⁻ + 2 H₂O.", "ωB97M-V": 17.4, "PBE0-D3(BJ)": 18.5, "r²SCAN-D4": 16.3, "CCSD(T)": 18.0}, {"member": "n = 2", "note": "[TiO(C₂O₄)(OH)₂]²⁻ + C₂H₂O₄ ⇌ [Ti(C₂O₄)₂(OH)₂]²⁻ + H₂O.", "ωB97M-V": 13.5, "PBE0-D3(BJ)": 13.0, "r²SCAN-D4": 12.5}, {"member": "n = 3", "note": "[Ti(C₂O₄)₂(OH)₂]²⁻ + C₂H₂O₄ ⇌ [Ti(C₂O₄)₃]²⁻ + 2 H₂O.", "ωB97M-V": 0.2, "PBE0-D3(BJ)": 1.1, "r²SCAN-D4": 0.3}]}, {"quantity": "log₁₀ K of exchange, with no outer waters", "methods_and_checks": ["Single points in def2-TZVPD and SMD water, with any CCSD(T) in a local approximation (DLPNO) and near its basis limit, on B3LYP-D4's structures and vibrations of the lowest forms that a learned potential proposed, at 25 °C. Each species' form was chosen by ωB97M-V, allowing for outer waters, and so needn't be its lowest without them, or in another method. We found too few measured constants of this sort to check it. As a rough guide, this is the check of our binding constants. Against 553 binding constants that were measured, or follow from measured constants, ωB97M-V's values with no outer waters were 9.3 powers of ten off on average (185% of their mean size), with a mean error of +9.3.", {"for": ["n = 1", "n = 2"], "about": "The local approximation can err more for a metal's oxo ions than for other species. On seven such reactions it was within 0.04 eV of canonical CCSD(T) for four, and off by 1.0, 2.2 and 2.3 powers of ten for the rest, the last being for HMnO₄'s pKa with no outer waters, which it puts at −2.0 against the canonical −4.3 (about 50% off)."}], "members": [{"member": "n = 1", "note": "[TiO(OH)₄]²⁻ + C₂H₂O₄ ⇌ [TiO(C₂O₄)(OH)₂]²⁻ + 2 H₂O.", "ωB97M-V": 27.4, "PBE0-D3(BJ)": 28.4, "r²SCAN-D4": 27.5, "LC-ωPBE-D3(BJ)": 28.8, "CCSD(T)": 28.1}, {"member": "n = 2", "note": "[TiO(C₂O₄)(OH)₂]²⁻ + C₂H₂O₄ ⇌ [Ti(C₂O₄)₂(OH)₂]²⁻ + H₂O.", "ωB97M-V": 17.5, "PBE0-D3(BJ)": 17.7, "r²SCAN-D4": 18.8, "LC-ωPBE-D3(BJ)": 17.0}, {"member": "n = 3", "note": "[Ti(C₂O₄)₂(OH)₂]²⁻ + C₂H₂O₄ ⇌ [Ti(C₂O₄)₃]²⁻ + 2 H₂O.", "ωB97M-V": 6.2, "PBE0-D3(BJ)": 7.8, "r²SCAN-D4": 7.8, "LC-ωPBE-D3(BJ)": 6.4}]}, {"quantity": "the product's shortest bond from the centre to that ligand, in Å", "methods_and_checks": ["B3LYP-D4 in C-PCM water, with no outer waters. Each species' form was chosen by ωB97M-V, allowing for outer waters, and so needn't be its lowest without them, or in another method."], "members": [{"member": "n = 1", "note": "In [TiO(C₂O₄)(OH)₂]²⁻.", "B3LYP-D4": 2.105}, {"member": "n = 2", "note": "In [Ti(C₂O₄)₂(OH)₂]²⁻.", "B3LYP-D4": 2.016}, {"member": "n = 3", "note": "In [Ti(C₂O₄)₃]²⁻.", "B3LYP-D4": 1.966}]}]}